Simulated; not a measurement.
{"material": "Li(110) on B-ended Mo₂B(001) (CuAl₂ structure)", "family": "metal films on borides", "design": {"metal": "Li(110)", "substrate": "Mo2B(001):B"}, "interface": "Li(110) on B-ended Mo₂B(001) (CuAl₂ structure)", "metal_structure": "bcc", "model": "A clean film on a clean face, at 0 K. It is strained to a common cell with at least six of its atoms to a layer, and never to a smaller one or a multiple of that, even where the two lattices match, so it usually meets the face at many different sites. The work of adhesion is the work to part them, or twice the metal's surface energy if that is less. The contact angle follows from it by the Young–Dupré equation.", "method": "r²SCAN+rVV10 with PAW at 450 eV, in the DFT code. The learned potential PET-MAD searched for the face's reconstruction and the film's placing, and DFT relaxed the lowest that it found, with the ceramic's lower half held and the film's outer layers rigid. There is no dipole correction. Each material's crystal and surface energy, and an insulator's band edges, were calculated once beforehand, and aren't among this design's timed runs.", "check_against_measurements": {"summary": "The work of adhesion was compared with published wetting, mostly read at second hand (Samsonov 1973, Passerone 2006 and 2007, and others). Nearly all is of liquid drops, whose works were divided by 0.78, the median ratio of the liquids' measured tensions to the calculated surface energies. On 18 pairs, changes were 1.21 J/m² off, against 1.36 for predicting none. All 18 were calculated to wet fully, though 13 were measured at over 90°, perhaps on oxidised faces. Each value is then twice the metal's surface energy, whatever the substrate. With one disputed pair, Cu on TiB₂, the method is no better than predicting no change. The height is unchecked. Those pairs are all on TiB₂, ZrB₂ and HfB₂, so the other borides are unchecked, as are films of Sb, Bi and compounds.", "properties": {"work of adhesion": {"bar": "missed, with an error in a change of 1.21 J/m² where at most 0.45 was allowed, and 55% of signs right where 80% were needed", "least_change_taken_as_resolved": "1.3 J/m²"}}}, "warnings": ["This face's ending names its highest atoms, or an ionic crystal's highest cation, which needn't make up its whole outer plane."], "caution": "Some of these results are doubtful; see the notes after them.", "work_of_adhesion_J_per_m2": 1.1, "work_to_part_J_per_m2": 2.32, "work_to_part_before_sides_relax_J_per_m2": 2.63, "work_to_part_by_PET_MAD_J_per_m2": 2.14, "given_back_as_sides_relax_J_per_m2": {"film": 0.19, "ceramic": 0.13}, "contact_angle_degrees": 0, "metal_surface_energy_J_per_m2": 0.55, "ceramic_surface_energy_mean_of_both_faces_J_per_m2": 3.36, "first_layer_above_highest_ceramic_atom_angstrom": 1.52, "first_layer_to_nearest_ceramic_atom": {"Li–Mo": {"least_angstrom": 2.68, "mean_angstrom": 2.75, "film_atoms": 11, "film_atoms_near_the_least": 10, "near_means_within_angstrom": 0.35}, "Li–B": {"least_angstrom": 2.17, "mean_angstrom": 2.42, "film_atoms": 11, "film_atoms_near_the_least": 10, "near_means_within_angstrom": 0.35}}, "in_the_top_angstrom_of_a_cell_of_the_bare_face": "2 B and 4 Mo", "area_angstrom2": 91.7, "film_principal_strains": [0.0181, -0.0401], "angle_as_laid_between_film_shortest_in_plane_bond_and_face_shortest_repeat_degrees": 9.5, "k_mesh": [5, 2, 1], "crystals": ["Mo₂B is indexed in I4/mcm, with a = 5.530 Å, c = 4.740 Å, as DFT relaxed it. It started from the Crystallography Open Database's entry 1511240, which PET-MAD relaxed first."], "structure_relaxed_by_PET_MAD": {"cell_angstrom": [[5.53, 0.0, 0.0], [0.0, 16.59, 0.0], [0.0, 0.0, 28.1]], "elements": ["Mo", "Mo", "Mo", "Mo", "Mo", "Mo", "Mo", "Mo", "Mo", "Mo", "Mo", "Mo", "B", "B", "B", "B", "B", "B", "Mo", "Mo", "Mo", "Mo", "Mo", "Mo", "Mo", "Mo", "Mo", "Mo", "Mo", "Mo", "B", "B", "B", "B", "B", "B", "Mo", "Mo", "Mo", "Mo", "Mo", "Mo", "Mo", "Mo", "Mo", "Mo", "Mo", "Mo", "B", "B", "B", "B", "B", "B", "Mo", "Mo", "Mo", "Mo", "Mo", "Mo", "Mo", "Mo", "Mo", "Mo", "Mo", "Mo", "B", "B", "B", "B", "B", "B", "Li", "Li", "Li", "Li", "Li", "Li", "Li", "Li", "Li", "Li", "Li", "Li", "Li", "Li", "Li", "Li", "Li", "Li", "Li", "Li", "Li", "Li", "Li", "Li", "Li", "Li", "Li", "Li", "Li", "Li", "Li", "Li", "Li", "Li", "Li", "Li", "Li", "Li", "Li", "Li", "Li", "Li", "Li", "Li"], "positions_angstrom": [[3.636, 0.998, 5.507], [3.636, 6.528, 5.507], [3.636, 12.058, 5.507], [0.992, 1.898, 5.504], [0.992, 7.428, 5.504], [0.992, 12.958, 5.504], [1.894, 4.54, 5.502], [1.894, 10.07, 5.502], [1.894, 15.6, 5.502], [4.539, 3.633, 5.5], [4.539, 9.163, 5.5], [4.539, 14.693, 5.5], [2.765, 2.768, 6.698], [2.765, 8.298, 6.698], [2.765, 13.829, 6.698], [5.53, 16.589, 6.406], [5.53, 5.529, 6.406], [5.53, 11.059, 6.406], [0.936, 3.733, 7.783], [0.936, 9.263, 7.783], [0.936, 14.793, 7.783], [3.732, 4.594, 7.783], [3.732, 10.124, 7.783], [3.732, 15.654, 7.783], [4.595, 1.799, 7.784], [4.595, 7.329, 7.784], [4.595, 12.859, 7.784], [1.799, 0.935, 7.784], [1.799, 6.465, 7.784], [1.799, 11.995, 7.784], [2.765, 2.765, 8.983], [2.765, 8.295, 8.983], [2.765, 13.825, 8.983], [0.0, 0.0, 8.982], [0.0, 5.53, 8.982], [0.0, 11.06, 8.982], [3.718, 0.96, 10.204], [3.712, 6.483, 10.214], [3.7, 12.001, 10.198], [0.959, 1.829, 10.204], [0.951, 7.353, 10.216], [0.94, 12.875, 10.196], [1.822, 4.588, 10.212], [1.81, 10.103, 10.214], [1.831, 15.643, 10.194], [4.584, 3.716, 10.211], [4.571, 9.236, 10.213], [4.578, 14.771, 10.197], [0.008, 0.006, 11.39], [0.004, 5.533, 11.446], [-0.012, 11.048, 11.428], [2.778, 2.772, 11.435], [2.76, 8.294, 11.462], [2.758, 13.818, 11.408], [0.922, 3.678, 12.521], [0.926, 9.237, 12.558], [0.945, 14.759, 12.495], [3.716, 4.594, 12.55], [3.684, 10.132, 12.542], [3.736, 15.62, 12.556], [4.576, 1.793, 12.57], [4.591, 7.358, 12.555], [4.574, 12.879, 12.499], [1.848, 0.927, 12.522], [1.832, 6.459, 12.546], [1.798, 12.001, 12.539], [2.766, 2.784, 13.328], [2.759, 8.295, 13.38], [2.745, 13.813, 13.333], [0.049, -0.019, 13.256], [0.013, 5.518, 13.383], [-0.034, 11.078, 13.384], [7.379, 18.399, 15.147], [4.822, 16.746, 15.244], [7.678, 15.512, 14.928], [7.26, 21.234, 14.902], [4.598, 19.974, 14.944], [6.619, 24.059, 14.958], [3.907, 22.905, 14.972], [7.082, 26.898, 14.979], [9.878, 25.836, 15.0], [6.186, 29.743, 14.856], [9.062, 28.825, 14.954], [9.282, 17.765, 17.716], [6.858, 16.238, 17.714], [4.452, 14.622, 17.478], [8.766, 20.803, 17.628], [6.25, 19.221, 17.7], [8.409, 23.847, 17.618], [5.846, 22.213, 17.521], [8.043, 26.838, 17.72], [5.515, 25.2, 17.721], [7.472, 29.791, 17.649], [5.078, 28.152, 17.541], [8.066, 18.689, 20.143], [5.553, 17.181, 20.143], [8.569, 15.672, 20.143], [7.564, 21.705, 20.143], [5.05, 20.197, 20.143], [7.061, 24.722, 20.143], [4.547, 23.214, 20.143], [6.558, 27.738, 20.143], [9.575, 26.23, 20.143], [6.055, 30.754, 20.143], [9.072, 29.246, 20.143], [9.575, 17.935, 22.6], [7.061, 16.426, 22.6], [4.547, 14.918, 22.6], [9.072, 20.951, 22.6], [6.558, 19.443, 22.6], [8.569, 23.968, 22.6], [6.056, 22.459, 22.6], [8.066, 26.984, 22.6], [5.553, 25.476, 22.6], [7.564, 30.0, 22.6], [5.05, 28.492, 22.6]]}, "structure_relaxed_by_DFT": {"cell_angstrom": [[5.53, 0.0, 0.0], [0.0, 16.59, 0.0], [0.0, 0.0, 28.1]], "elements": ["Mo", "Mo", "Mo", "Mo", "Mo", "Mo", "Mo", "Mo", "Mo", "Mo", "Mo", "Mo", "B", "B", "B", "B", "B", "B", "Mo", "Mo", "Mo", "Mo", "Mo", "Mo", "Mo", "Mo", "Mo", "Mo", "Mo", "Mo", "B", "B", "B", "B", "B", "B", "Mo", "Mo", "Mo", "Mo", "Mo", "Mo", "Mo", "Mo", "Mo", "Mo", "Mo", "Mo", "B", "B", "B", "B", "B", "B", "Mo", "Mo", "Mo", "Mo", "Mo", "Mo", "Mo", "Mo", "Mo", "Mo", "Mo", "Mo", "B", "B", "B", "B", "B", "B", "Li", "Li", "Li", "Li", "Li", "Li", "Li", "Li", "Li", "Li", "Li", "Li", "Li", "Li", "Li", "Li", "Li", "Li", "Li", "Li", "Li", "Li", "Li", "Li", "Li", "Li", "Li", "Li", "Li", "Li", "Li", "Li", "Li", "Li", "Li", "Li", "Li", "Li", "Li", "Li", "Li", "Li", "Li", "Li"], "positions_angstrom": [[3.636, 0.998, 5.507], [3.636, 6.528, 5.507], [3.636, 12.058, 5.507], [0.992, 1.898, 5.504], [0.992, 7.428, 5.504], [0.992, 12.958, 5.504], [1.894, 4.54, 5.502], [1.894, 10.07, 5.502], [1.894, 15.6, 5.502], [4.539, 3.633, 5.5], [4.539, 9.163, 5.5], [4.539, 14.693, 5.5], [2.765, 2.768, 6.698], [2.765, 8.298, 6.698], [2.765, 13.829, 6.698], [5.53, 16.589, 6.406], [5.53, 5.529, 6.406], [5.53, 11.059, 6.406], [0.936, 3.733, 7.783], [0.936, 9.263, 7.783], [0.936, 14.793, 7.783], [3.732, 4.594, 7.783], [3.732, 10.124, 7.783], [3.732, 15.654, 7.783], [4.595, 1.799, 7.784], [4.595, 7.329, 7.784], [4.595, 12.859, 7.784], [1.799, 0.935, 7.784], [1.799, 6.465, 7.784], [1.799, 11.995, 7.784], [2.765, 2.765, 8.983], [2.765, 8.295, 8.983], [2.765, 13.825, 8.983], [0.0, 0.0, 8.982], [0.0, 5.53, 8.982], [0.0, 11.06, 8.982], [3.724, 0.963, 10.182], [3.717, 6.482, 10.18], [3.709, 11.999, 10.165], [0.958, 1.824, 10.174], [0.953, 7.349, 10.18], [0.942, 12.872, 10.164], [1.822, 4.586, 10.176], [1.813, 10.103, 10.176], [1.832, 15.644, 10.162], [4.588, 3.716, 10.18], [4.573, 9.236, 10.176], [4.58, 14.777, 10.166], [0.02, 0.005, 11.344], [0.013, 5.534, 11.394], [-0.008, 11.051, 11.371], [2.781, 2.781, 11.392], [2.762, 8.298, 11.413], [2.76, 13.816, 11.355], [0.914, 3.67, 12.508], [0.918, 9.227, 12.53], [0.943, 14.741, 12.469], [3.712, 4.611, 12.53], [3.677, 10.137, 12.519], [3.743, 15.612, 12.529], [4.587, 1.796, 12.554], [4.607, 7.375, 12.526], [4.583, 12.886, 12.476], [1.874, 0.929, 12.496], [1.852, 6.458, 12.525], [1.814, 11.989, 12.518], [2.777, 2.803, 13.33], [2.761, 8.301, 13.414], [2.741, 13.808, 13.349], [0.075, -0.021, 13.255], [0.02, 5.529, 13.403], [-0.023, 11.072, 13.409], [7.252, 18.453, 15.109], [4.636, 16.806, 15.179], [7.533, 15.586, 14.848], [7.316, 21.233, 14.859], [4.612, 20.06, 14.908], [6.524, 24.008, 14.89], [3.802, 23.0, 14.898], [7.243, 26.805, 14.898], [10.016, 25.877, 14.928], [6.24, 29.662, 14.828], [9.103, 28.799, 14.911], [9.3, 17.808, 17.666], [6.884, 16.263, 17.65], [4.445, 14.656, 17.397], [8.8, 20.802, 17.57], [6.275, 19.243, 17.673], [8.4, 23.844, 17.544], [5.858, 22.22, 17.446], [8.032, 26.835, 17.642], [5.495, 25.208, 17.64], [7.484, 29.809, 17.59], [5.063, 28.167, 17.509], [8.037, 18.692, 20.083], [5.523, 17.184, 20.083], [8.54, 15.676, 20.083], [7.534, 21.709, 20.083], [5.02, 20.2, 20.083], [7.032, 24.725, 20.083], [4.518, 23.217, 20.083], [6.529, 27.741, 20.083], [9.545, 26.233, 20.083], [6.026, 30.758, 20.083], [9.042, 29.25, 20.083], [9.545, 17.938, 22.54], [7.032, 16.43, 22.54], [4.518, 14.922, 22.54], [9.042, 20.954, 22.54], [6.529, 19.446, 22.54], [8.54, 23.971, 22.54], [6.026, 22.463, 22.54], [8.037, 26.987, 22.54], [5.523, 25.479, 22.54], [7.534, 30.004, 22.54], [5.021, 28.496, 22.54]]}, "work_of_adhesion_is_capped": "The calculated work to part is larger than the metal's own work of cohesion, so the work of adhesion is the latter. The work to part is the interface's, and a margin of under about 0.1 J/m² doesn't settle which would break first.", "notes_on_the_results": {"warnings": ["The first layer's atoms have moved sideways against one another by 0.6 Å in rms, so that layer has turned or rearranged under the rest of the film, and the results are for that structure. In PET-MAD this placing takes 2.14 J/m² to part, against a median of 2.14 for all 16."]}, "run_times": ["search of a film's placings with PET-MAD (116 atoms): 111 s on 16 vCPUs (AMD EPYC).", "r²SCAN+rVV10 relaxation of a slab, 5 runs (44 to 116 atoms): 22 to 187 s each on 16 vCPUs (AMD EPYC, Intel Xeon)."]}